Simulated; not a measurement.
{"formula": "Cu2MgSnS4", "space_group": "I-42m", "property": "point defect", "of": {"defect": "Cu vacancy"}, "method": {"name": "HSE06 supercell at one k-point, with the atoms held where r²SCAN left them after a search in PBEsol, and corrected for its size", "program": "VASP 6.6.1, with our DFT code for the band gap and the permittivities, and pydefect 0.10.1 for the correction"}, "notes": ["Charges from +1 to −1 were calculated, in a supercell of 48 atoms whose images lie 10.3 Å apart. There, at one mean-value k-point, away from Γ, VASP relaxed six defect structures with PBEsol, and then, with r²SCAN, the best at each charge that the defect held. A relaxation stops, often at its first step in the second functional, once it is predicted to gain under 4 meV more in the first or 8 meV in the second, and that gain is counted. One that runs out of steps may have up to 50 meV left. The size correction (after Kumagai and Oba) uses a static permittivity of 9.9 to 10.2 by axis.", "A shallow level's depth isn't the hybrid's own, since the model takes its mass and permittivity from the study in r²SCAN.", "The remaining notes are on the crystal's structure and ground state.", "r²SCAN puts Cu's and Ag's filled d levels too high, so such a compound's gap is typically 0.6 to 1.1 eV too narrow, and can close."], "caution": "Some of these results are doubtful; see the notes after them.", "values": {"host_band_gap_eV": 1.48, "stable_charges": [0, -1], "transition_levels": [{"charges": "0/-1", "above_valence_band_eV": 0.11, "below_conduction_band_eV": 1.37, "kind": "shallow acceptor"}]}, "structure": {"cell": {"a": 5.523, "c": 10.813}, "sites": [["Cu", "4d", 0, 0.5, 0.25], ["Mg", "2a", 0, 0, 0], ["Sn", "2b", 0, 0, 0.5], ["S", "8i", 0.2484, 0.2484, 0.3641]], "relaxed_in": "r²SCAN", "starting_structure": "a calculated one, made by putting other elements into a structure from the Materials Project or the Crystallography Open Database and relaxing it with the learned potential PET-OMat"}, "ground_state": {"method": "r²SCAN", "program": "our DFT code", "energy_above_hull_meV_per_atom": 19, "magnetic_order": "none"}, "notes_on_the_results": {"notes": ["VASP then ran HSE06 on two of the defect's structures and on the perfect cell, with the atoms held. Those are the states that were stable in r²SCAN or might become so, and the hybrid hasn't tested any other charge. The valence-band top is the perfect cell's highest level, moved by r²SCAN's step from its k-point to the true top, and the gap of 1.5 eV is HSE06's by our DFT code. These values leave out spin–orbit coupling, which narrows the ground state's gap by 0.03 eV.", "As the Fermi level rises through the gap, the defect's charge goes from 0 to −1. (0/−1) is shallow: no deeper state of its hole was found, and a hydrogen-like model with a calculated band mass of 0.83 free-electron masses binds it by roughly 0.11 eV. No positive state was found to be stable in the gap.", "Counting from the valence-band top, the study from r²SCAN's energies, in the same gap, has (0/−1) shallow, about 0.11 eV from the valence-band top by a hydrogen-like model.", "At a charge of −1, its 4 nearest S (at first 2.31 Å away) move by under 0.05 Å on average.", "In HSE06 some of the charge is in a band at a charge of 0, so that state is left out.", "These further numbers aren't settled. A state at a charge of 0 isn't counted, since some of the charge is in a band. If it is counted, then by HSE06's own states, at 0 and −1, (0/−1) lies 0.20 eV above the valence-band top. The energy of so spread a hole depends on the cell. At its one k-point, the perfect crystal's highest filled level lies 0.09 eV below the valence-band top, and the hole gains up to 0.13 eV by exchange with itself."], "on_the_method": {"known_error": "This sort of defect wasn't checked systematically, but donors' levels deeper than 0.1 eV were 0.3 eV from measured ones on average, and anion vacancies' 0.5 eV."}}, "run_times": {"this_property": ["Our DFT code, HSE06 single point with band energies (8 atoms, 5×5×5 k-mesh, bands at 1 k-point): 47 s on 16 vCPUs (AMD EPYC).", "Our DFT code, r²SCAN single point with band energies (8 atoms, 147 k-points, bands at 4 k-points): 9 s on 4 vCPUs (AMD EPYC).", "Our DFT code, r²SCAN DFPT Γ-point phonons, permittivity and Born charges with their ground state (8 atoms, 245 k-points, 980-point k-mesh for the density and further k-points of its own for the field's response): 80 s on 16 vCPUs (AMD EPYC).", "pydefect, finite-size charge corrections, 6 runs: 2 s each on 4 vCPUs (Intel Xeon), summing to 12 s.", "Its runs, timed or not, include those on the perfect crystal, and the semilocal search for the defect's structures."]}}